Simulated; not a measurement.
{"formula": "Rb2SbBr6", "space_group": "Fm-3m", "property": "optical response and colour of a metal", "method": {"name": "r²SCAN+rVV10", "program": "dft", "known_error": "In our tests on 21 metals, its reflectance near 633 nm missed the measured one by 4 percentage points in the median, but by 19 to 28 in copper, TiN and AuAl₂, and in an earlier test by 38 in VN."}, "notes": ["The spectrum is that of independent particles, without local fields or spin–orbit coupling. The free electrons' damping isn't calculated, but taken as 0.1 eV. The transitions between bands are smeared by 0.1 eV, and their lifetimes, which would smooth peaks and dips, are left out.", "A reflectance is a flat surface's at normal incidence, and the colour is that of its mirror reflection in daylight. They and ε are means over polarisations. The film is free-standing and has that mean ε, and the sunlight is AM1.5G. The sphere is far smaller than the wavelength, and a value for a range is a mean over photon energy.", "The lowest plasmon is taken as the first energy at which ε₁ rises through zero with an ε₂ under 2, or under 5 if that zero is sharp. The strongest peak of energy loss can lie far higher."], "caution": "The crystal's structure or ground state is in some doubt; see the notes after the results.", "structure": {"cell": {"a": 10.608}, "sites": [["Rb", "8c", 0.25, 0.25, 0.25], ["Sb", "4a", 0, 0, 0], ["Br", "24e", 0.2525, 0, 0]], "relaxed_in": "r²SCAN+rVV10", "starting_structure": "a calculated one from the Materials Project"}, "values": {"unscreened_plasma_energy_of_free_electrons_eV": 1.55, "lowest_plasmon_eV": 0.74, "interband_onset_eV": 2.04, "width_of_clear_window_above_plasmon_eV": 1.3, "reflectance_percent": {"450 nm": 14, "550 nm": 10, "633 nm": 12, "650 nm": 12}, "permittivity_at_633_nm": {"ε1": 4.2, "ε2": 0.93}, "interband_ε2": {"0.5 eV": 0.0, "0.75 eV": 0.0, "1 eV": 0.0, "1.25 eV": 0.0, "1.5 eV": 0.12, "2 eV": 0.96, "3 eV": 1.5, "5 eV": 3.1}, "colour_CIELAB": {"L*": 40, "a*": 7, "b*": -7, "C*": 10}, "sunlight_absorbed_by_an_opaque_piece_percent": 87, "daylight_through_a_10_nm_film_percent": 90, "absorption_of_a_small_sphere_in_water_um2_per_um3": {"400 to 700 nm": 3.1, "700 to 1350 nm": 0.75}, "mean_interband_ε2_from_800_to_2500_nm": 0.01}, "ground_state": {"method": "r²SCAN+rVV10", "program": "dft", "energy_above_hull_meV_per_atom": 0, "magnetic_order": "none"}, "notes_on_the_results": {"notes": ["With the transitions between bands, the lowest plasmon lies at 0.74 eV, where the mean ε₁ rises through zero and ε₂, with the free electrons' part, is 0.58.", "Up to 8 eV, the mean ε₂ of the transitions between bands has local peaks of 1.0 at 2.1 eV, 1.4 at 3.1 eV, 4.9 at 4.8 eV and 4.7 at 5.8 eV. It first reaches 1 at 2.04 eV. It stays under 1 from the plasmon up to 2.04 eV, which is a clear window of 1.30 eV.", "Between 0.5 and 5 eV, a small sphere of it in water absorbs with its most prominent peak at 0.55 eV, where its cross-section for each volume is 42 μm² per μm³ and ε is −3.4 + 1.4i. The sphere's plasmon needs ε₁ near −3.5 and a small ε₂.", "The remaining notes are on the crystal's structure and ground state.", "The crystal's relaxation began in space group I4_1/a with 36 atoms in the primitive cell, and ended within 0.03 Å of the higher symmetry of space group Fm-3m.", "By the formula's charges, its Sb has a partly filled s shell, so in the real crystal those ions may split into two valences and open a gap. In our tests BaBiO₃, SrBiO₃ and BiO₂ were metals with one Bi site, but had gaps in lower forms with two."]}, "run_times": {"this_property": ["r²SCAN+rVV10 single point with independent-particle optics (9 atoms, 6×6×6 k-mesh, 118 bands, k·p interpolation between the k-points): 49 s on 4 vCPUs (Intel Xeon)."]}}